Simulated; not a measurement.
{"formula": "Li2MgFeF6", "space_group": "P1", "property": "Mössbauer parameters", "of": {"nucleus": "57Fe"}, "method": {"name": "r²SCAN", "program": "dft", "known_error": ""}, "notes": ["The parameters are for atoms at rest. Velocities are for the γ ray of 14.41 keV. They are calculated without the U, on the structure and in the magnetic order that r²SCAN+U gave. The splitting has the sign of eQVzz, for the excited level's tabulated quadrupole moment Q of +160 mb (Stone, IAEA, INDC(NDS)-0833, 2021).", "The isomer shift is against α-iron, at room temperature, from the density at the nucleus by a straight line that is fitted to the measured shifts of 37 sites. It puts iron(III) oxides about 0.1 mm/s too high, and high-spin iron(II) salts as much too low. A negative field opposes the moment. The field isn't given as a value for a crystal with a gap, or with O, S, F, Cl or Br, since in high-spin iron(III) salts the functional gives only about 55% of the measured one, and in high-spin iron(II) salts the orbital and dipolar parts, which are left out, can cancel most of it.", "The gradients are those of the magnetic state, whose order, uneven filling of the orbitals or slight distortion can give a site a gradient or an asymmetry that the structure's symmetry forbids.", "The remaining notes are on the crystal's structure and ground state.", "In our tests on five chlorides and bromides, the gap in r²SCAN with a U was up to 1.5 eV too narrow. We have tested no fluoride, whose gap may be several eV too narrow.", "r²SCAN+U can choose the wrong magnetic order, or give one to a crystal that really has none."], "caution": "The crystal's structure or ground state is in some doubt; see the notes after the results.", "values": {"sites": {"Fe": {"isomer_shift_mm_per_s": 1.27, "quadrupole_splitting_mm_per_s": 3.06, "Vzz_1e21_V_per_m2": 18.4, "asymmetry": 0.01, "Vzz_axis": "towards a neighbouring F", "contact_hyperfine_field_T": null, "spin_moment_in_atomic_sphere_μB": 3.42}}}, "structure": {"cell": {"a": 5.064, "b": 5.07, "c": 5.441, "alpha": 116.76, "beta": 91.18, "gamma": 119.66}, "sites": [["Li", "1a", 0, 0, 0], ["Li", "1a", 0.4879, 0.9814, 0.4921], ["Mg", "1a", 0.6979, 0.4067, 0.1135], ["Fe", "1a", 0.2011, 0.4109, 0.62], ["F", "1a", 0.0927, 0.8898, 0.3214], ["F", "1a", 0.299, 0.9243, 0.8346], ["F", "1a", 0.4192, 0.5225, 0.3176], ["F", "1a", 0.607, 0.5329, 0.8336], ["F", "1a", 0.7939, 0.225, 0.332], ["F", "1a", 0.8956, 0.2116, 0.8323]], "relaxed_in": "r²SCAN+U (U = 2.5 eV on Fe)", "starting_structure": "a calculated one from the Alexandria database"}, "ground_state": {"method": "r²SCAN+U", "program": "dft", "energy_above_hull_meV_per_atom": 24, "magnetic_order": "ferromagnetic", "kind_of_order_is_decided_in_this_method": false}, "notes_on_the_results": {"notes": ["At Fe the calculation gives a contact hyperfine field of −29.8 T.", "By Löwdin's projections, Fe's d orbitals hold 6.23 electrons, and dxy + dx²−y² − (dxz + dyz)/2 − dz² is +0.93, with z along the axis of Vzz. These counts move charge from anions to cations, so they compare only between sites with like neighbours, and to about 0.03 electron. A positive imbalance makes Vzz more positive, but uneven p orbitals, which aren't counted, often outweigh it.", "The remaining notes are on the crystal's structure and ground state.", "The magnetic order is undecided, since the lowest states are too close to rank with confidence.", "The electrons with a U may settle in several states, and this is the lowest that a search found in this cell."]}, "run_times": {"this_property": ["r²SCAN single point (10 atoms, 100 k-points, spin-polarised): 22 s on 4 vCPUs (AMD EPYC).", "r²SCAN single point, 2 runs (10 atoms, 448 k-points, spin-polarised): 34 to 75 s each on 16 vCPUs.", "r²SCAN single point with electric field gradients (10 atoms, 448 k-points, spin-polarised): 53 s on 16 vCPUs (Intel Xeon).", "Together these used 45 vCPU-minutes."]}}